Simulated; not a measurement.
{"formula": "Sr3Ca", "space_group": "C2/m", "property": "altermagnetism and spin splitting", "method": {"name": "r²SCAN", "program": "dft", "known_error": "Its classing of a given order agreed with a second analysis for all 137 antiferromagnets in our tests, so it is as sure as the calculated order and structure."}, "caution": "The crystal's structure or ground state is in some doubt; see the notes after the results.", "structure": {"cell": {"a": 14.054, "b": 4.218, "c": 7.282, "beta": 99.65}, "sites": [["Sr", "2a", 0, 0, 0], ["Sr", "4i", 0.2467, 0, 0.7443], ["Ca", "2d", 0, 0.5, 0.5]], "relaxed_in": "r²SCAN", "starting_structure": "a calculated one from the Alexandria database"}, "values": {"is_altermagnet": false}, "ground_state": {"method": "r²SCAN", "program": "dft", "energy_above_hull_meV_per_atom": 21, "magnetic_order": "antiferromagnetic"}, "notes_on_the_results": {"notes": ["In the calculated order, spins are parallel out to 7.28 Å, and opposed in all of the Sr1–Sr1 pairs at 7.34 Å and in none at 8.42 Å. An element's sites are numbered as they come in the structure. The real crystal's pattern can be another.", "It isn't an altermagnet, since a translation takes one spin's atoms to the other's, which makes the two spins' bands the same at every k-point. None of the orders that were searched is one.", "The remaining notes are on the crystal's structure and ground state.", "Only some starts reach its moments, and DFT often gives such a metal moments that the real one lacks, so this one's may not be real."]}}